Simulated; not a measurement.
{"formula": "SnTaO3", "space_group": "C2", "property": "lattice thermal conductivity", "of": {"temperature_K": 300}, "method": {"name": "the phonons' Boltzmann equation with three-phonon, four-phonon and isotope scattering but none by electrons, and wave-like tunnelling between branches, on forces from r²SCAN", "program": "The DFT code, phono3py 4.13 and FourPhonon 1.3, with our own scripts for the force constants", "known_error": "In our test of r²SCAN near 300 K on 44 crystals that are bonded in three dimensions, it lay typically 13% above single crystals' measured values and 50% above polycrystals', and one in ten was off by a factor of 2. None of those was a metal or a magnet, or held hydrogen."}, "notes": ["The crystal is taken as perfectly ordered, and any mixing of its elements on one kind of site, as in a solid solution, would usually lower the conductivity, and greatly if their masses differ widely.", "The conductivity is a mean over directions, for the perfect lattice as it is at 0 K, whether or not that survives to this temperature.", "The force constants were fitted to the forces in 142 randomly displaced supercells, without the long-range forces of Born charges, which need a gap.", "In r²SCAN the crystal has no gap, or one of under 0.1 eV. Heat that electrons carry, which is most of a good metal's, is left out, and so is their scattering of phonons. In our test, InAs, InSb and black phosphorus, whose calculated gaps are under 0.1 eV, came within 13% of their measured conductivities. Cu, TiC and θ-TaN came within 15% of the lattice's part in published calculations that have that scattering, but W was 4 times as high. Al was about 2 to 3.5 times as high as published even without it. TiN, HfN, TaC and NbC, which were checked for their high values, were 4 to 9 times as high as published lattice parts.", "The strongest bonds set the cubic forces' share, which says little of a loosely held atom.", "The carriers' medians are weighted by the heat that each mode carries, and that of the free path needn't be the product of the other two. These medians follow whichever modes still carry the heat, so more scattering can raise them.", "Branches are counted from the lowest at each wavevector.", "The phonons' mesh has 1,078 wavevectors, and a listed mode's share of the heat is that of all its equivalent wavevectors together. The modes nearest Γ also stand for the longer waves that the mesh misses, so their shares, and those of the lowest frequencies, depend on the mesh.", "Tunnelling between branches is in the conductivity, and is left out of the shares of the heat and of the medians.", "The grains' walls are taken to scatter every phonon. The values by axis within one grain have the bulk crystal's tunnelling.", "An element's sites are numbered in the order in which the structure lists them.", "The heat capacity and the diffusivity too are the vibrations' alone.", "The supercells' electrons are smeared by 0.2 eV, which weakens any anomaly that comes from the Fermi surface.", "Wavevectors q are in the reciprocal axes of the conventional cell.", "The values leave out spin–orbit coupling."], "caution": "The crystal's structure or ground state is in some doubt; see the notes after the results.", "structure": {"cell": {"a": 5.303, "b": 9.185, "c": 7.049, "beta": 103.35}, "sites": [["Sn", "2a", 0, 0, 0], ["Sn", "2a", 0, 0.3326, 0], ["Ta", "2b", 0, 0.1632, 0.5], ["Ta", "2b", 0, 0.5016, 0.5], ["O", "4c", 0.0486, 0.3298, 0.3336], ["O", "4c", 0.1436, 0.0267, 0.3299], ["O", "4c", 0.1517, 0.6284, 0.3395]], "relaxed_in": "r²SCAN", "starting_structure": "a calculated one from the Alexandria database"}, "values": {"conductivity_W_per_m_K": 3.4, "conductivity_by_axis_W_per_m_K": {"a": 3.9, "b": 4.0, "c": 2.2}, "principal_conductivities_W_per_m_K": [2.2, 3.9, 4.0], "isotopically_pure_conductivity_W_per_m_K": 3.4, "conductivity_in_100_nm_grains_W_per_m_K": 2.5, "conductivity_by_axis_within_one_100_nm_grain_W_per_m_K": {"a": 3.1, "b": 2.9, "c": 1.7}, "frequency_below_which_heat_is_carried_in_100_nm_grains_cm-1": {"50%": 58, "90%": 223}, "percent_of_heat_by_the_lowest_three_branches_in_100_nm_grains": 55, "lattice_thermal_diffusivity_mm2_per_s": 1.7, "isochoric_heat_capacity_MJ_per_m3_K": 1.94, "heat_carriers": {"median_free_path_nm": 18, "median_speed_km_per_s": 2.1, "median_lifetime_ps": 8.8, "percent_of_heat_capacity_that_carries_half_the_heat": 1.9}, "frequency_below_which_heat_is_carried_cm-1": {"50%": 47, "90%": 189}, "percent_of_heat_by_frequency_cm-1": {"0 to 50": 54, "50 to 100": 29, "100 to 150": 6, "150 to 200": 2, "200 to 250": 4, "250 to 300": 2, "over 300": 4}, "percent_of_heat_by_branch": {"1": 21, "2": 26, "3": 17, "4": 11, "5": 5, "6": 3, "7 to 30": 17}, "modes_that_carry_the_most_heat": [{"branch": 1, "at": "q = (1/11, 0, 0)", "equivalent_wavevectors": 2, "frequency_cm-1": 6, "speed_km_per_s": 4.4, "lifetime_ps": 50, "percent_of_heat": 2.6}, {"branch": 3, "at": "q = (0, 1/7, 0)", "equivalent_wavevectors": 2, "frequency_cm-1": 22, "speed_km_per_s": 4.2, "lifetime_ps": 62, "percent_of_heat": 2.4}, {"branch": 3, "at": "q = (1/11, 0, 0)", "equivalent_wavevectors": 2, "frequency_cm-1": 26, "speed_km_per_s": 4.1, "lifetime_ps": 43, "percent_of_heat": 1.9}, {"branch": 1, "at": "q = (0, 1/7, 0)", "equivalent_wavevectors": 2, "frequency_cm-1": 7, "speed_km_per_s": 2.2, "lifetime_ps": 170, "percent_of_heat": 1.8}, {"branch": 3, "at": "q = (1/11, 1/7, 0)", "equivalent_wavevectors": 4, "frequency_cm-1": 33, "speed_km_per_s": 3.8, "lifetime_ps": 28, "percent_of_heat": 1.8}, {"branch": 2, "at": "q = (0, 1/7, 1/7)", "equivalent_wavevectors": 4, "frequency_cm-1": 23, "speed_km_per_s": 3.6, "lifetime_ps": 27, "percent_of_heat": 1.8}, {"branch": 1, "at": "q = (1/11, 1/7, 0)", "equivalent_wavevectors": 4, "frequency_cm-1": 11, "speed_km_per_s": 2.8, "lifetime_ps": 41, "percent_of_heat": 1.4}, {"branch": 2, "at": "q = (1/11, 1/7, 0)", "equivalent_wavevectors": 4, "frequency_cm-1": 17, "speed_km_per_s": 2.1, "lifetime_ps": 71, "percent_of_heat": 1.4}], "heat_capacity_weighted_anharmonic_linewidth_percent_of_frequency": 2.9, "cubic_forces_at_classical_thermal_displacements_percent_of_harmonic": 15, "four_phonon_percent_of_heat_carrying_phonons_scattering": 13, "tunnelling_percent_of_conductivity": 7}, "ground_state": {"method": "r²SCAN", "program": "dft", "energy_above_hull_meV_per_atom": 108, "magnetic_order": "none"}, "notes_on_the_results": {"notes": ["The direction of the lowest principal value lies 2° from the normal to a and b.", "The conductivity would be 16% higher without four-phonon scattering, and 2% lower in the relaxation-time approximation.", "Our own correction for the longest sound waves, which phono3py's mesh samples poorly, gives 9% of the conductivity.", "Tunnelling isn't calculated again for the mean values without four-phonon scattering, with one isotope of each element and in grains, but is held at 0.23 W/(m K).", "By the fitted force constants, the lowest optical mode at Γ is 37 cm⁻¹, moving the atoms mostly along a, with 59% of its kinetic energy on Sn (30% on Sn2 and 29% on Sn1) and 35% on Ta (18% on Ta1 and 17% on Ta2); and the lowest mode of the waves that double the cell, at q = (0, 0, 1/2), is 28 cm⁻¹, with 71% of its kinetic energy on Sn (38% on Sn2 and 33% on Sn1) and 23% on Ta (12% on Ta2 and 11% on Ta1). Under 40 cm⁻¹ the fit can be off by tens of cm⁻¹, and can hide a weak instability.", "A separate calculation of its harmonic spectrum, by frozen waves, found no imaginary mode at its own wavevectors.", "The remaining notes are on the crystal's structure and ground state.", "The ground state's bands, in r²SCAN, touch or overlap only slightly, and that functional can close a real gap."]}, "run_times": {"this_property": ["Drawing of randomly displaced supercells: 2 s on 4 vCPUs (AMD EPYC).", "r²SCAN single point, 80 runs: from 22 s (30 atoms, 36 k-points) to 4.8 min (40 atoms, 40 k-points) on 4 vCPUs, summing to 1.7 h.", "r²SCAN single point, 13 runs: from 3 s (50 atoms, 24 k-points) to 5 s (50 atoms, 60 k-points) on one H100 GPU, summing to 45 s.", "r²SCAN single point, 53 runs: from 9 s (30 atoms, 36 k-points) to 32 s (50 atoms, 40 k-points) on 16 vCPUs, summing to 16 min.", "phono3py and FourPhonon, phonon Boltzmann transport with three-phonon scattering and randomly sampled four-phonon processes, after a fit of force constants to given forces (10 atoms, 1,078 three-phonon q-points): 6.7 min on 16 vCPUs (AMD EPYC).", "Together these used 13 vCPU-hours and 45 s of an H100."]}}